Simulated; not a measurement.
{"subject": "A step of wet etching: the Ti–O bond of TiF₃–OSi(OH)₃, attacked in water by H₂O₂, keeping its O–O bond, with 3 further water molecules", "context": "The cluster is a free molecule that stands for one site of a silicate of Ti, with no lattice to hold it. A metal starts with at most four neighbours here, fewer than it has in many solids, and so may react far more easily than its film. Its levels include its uptake of water, which is taken to be fast, so they aren't like for like with a nonmetal's. It can take up only the case's own few waters, which it shares with any second metal, so it may still have too few. The etchant is met in peroxide baths. Clusters and etchants are crossed systematically, so this needn't be a workable etch, and one step's rate isn't a film's etch rate.", "cluster_smiles": "O[Si](O)(O)[O:2][Ti:1]([F])([F])[F]", "etchant_smiles": "[OH:3]O", "numbered_atoms": "1 is the centre, 2 leaves it, and 3 or an atom like it attacks. Protons on N, O, S and halogens are free to move, so the names are of the starting forms.", "total_charge": 0, "method": {"search": "A learned potential (OrbMol-v2), with a correction for the solvent that we fitted to DFT, searched at random for the complexes, intermediates and saddles, with protons passing directly or by way of the other molecules. It kept only paths on which the named etchant breaks the named bond, though a water may bind the centre too, and which leave the cluster's other bonds whole. So an attack by another of the molecules, on another bond or on a capping group may be faster. It also left out structures with a further bridge to a metal, which can be much lower. Most of that search ran on a quicker network that we taught to copy the potential, which then refined the lowest. A second search tried more of the waters on each metal, and other ways of sharing them and their protons, at the minima and saddles of the likelier paths, and a third did so again at those that then seemed to decide the barrier. DFT converged those that seemed clearly lower, and ωB97M-V chose among them. B3LYP-D4 binds each of a metal's ligands about 10 kJ/mol more weakly than ωB97M-V. That, and its liking for H₃O⁺, were then allowed for in choosing those forms, the paths and the side wells. All structures are closed shells, so no path by way of radicals, or of the solid's own electrons and holes, was searched.", "structures_and_vibrations": "B3LYP-D4 in PySCF, in a C-PCM continuum of water with SMD's radii (but at least 2 Å for metals), then converged the lowest candidates, followed each saddle downhill to both its ends by relaxations in short steps, and gave the vibrations, by differences of its forces. Its basis is def2-SVP on H to F, and def2-TZVP on heavier atoms without the main groups' f functions, with diffuse functions on N, chalcogens and halogens. Every structure, vibration and energy here is from DFT or beyond. ", "energies": "Final energies are single points by PySCF, in the def2-TZVPD basis with density fitting, in SMD's continuum of water at 25 °C, with SMD18's radii for Br and I and at least 2 Å for each metal. Elements past Kr have def2's scalar-relativistic core potentials, and there is no other relativity, no spin–orbit coupling and no counterpoise correction. The second continuum is C-PCM, with 1.2 times the van der Waals radii (1.32 Å for H, and at least 2.4 Å for metals) and no surface tensions. The values in a vacuum are on the same structures. There most ions with two or more negative charges don't bind their last electrons, which only the basis holds in. CCSD(T) is a composite estimate of its basis limit in a vacuum, with ωB97M-V's solvation energy added: Hartree–Fock in quadruple zeta, MP2's correlation extrapolated from triple and quadruple zeta (both by PySCF), and Psi4's DLPNO-CCSD(T) less its local MP2 in triple zeta, with its normal cut-offs, but for a tight one on pairs and looser ones on triples. The bases are jun-cc-pV(n+d)Z for H, B to F and Al to Cl, cc-pwCVnZ for the d block, and aug-cc-pwCVnZ less its highest diffuse shell for the heavier p block, with core potentials from Cu on. The d block's outer cores and the heavier p block's d shells are correlated, and other cores are frozen. On 14 small reactions of ours, the local approximation was 0.014 eV (0.6% of their mean size) from canonical CCSD(T) on average, and at most 0.04 eV (3%), and bound every complex a little too weakly.", "charges_and_bond_orders": "Charges, Wiberg's bond orders (both in intrinsic atomic orbitals) and frontier levels are ωB97M-V's in SMD. Atoms are numbered by their lines in that point's own structure, and angles are in degrees.", "free_energies": "A free energy adds to each method's energy the zero-point and thermal terms of a rigid rotor and harmonic oscillator, with Grimme's free-rotor entropy for soft modes, at 1 mol/L. Each state is the lowest arrangement that was found for it, with no symmetry number or entropy of conformers, so values are for one bond. Changes of conformer and of hydrogen bonds, the moves of protons away from an intermediate's centre or within the reactants' and products' complexes, and a metal's uptake of water are all taken to be fast.", "barriers_and_rates": "The barrier is the largest rise in free energy along the path, from the separate reactants, their complex, or any intermediate that is reached before that rise's top. B3LYP-D4, with estimated thermal terms, judges which minima off the path are so reached. But where such a minimum seemed deep enough to raise the barrier, and its way in lay within about 30 kJ/mol of that top, ωB97M-V at 25 °C settles it for all methods. Every method's barrier is along the path that is lowest by ωB97M-V, which needn't be its own lowest. Rates are Eyring's, with no tunnelling or recrossing. The continuum is that of pure water at 25 °C at every temperature, which is a rough stand-in for a hot or concentrated bath, and its own entropy is counted in the energy. Bringing molecules together costs a gas's entropy here, so a barrier from the separate reactants probably grows too fast with temperature, by roughly 15 kJ/mol in 100 K, and these rates give no reliable activation energy."}, "known_errors": "These calculations missed their check against measurements, in every method. On 31 measured rates of molecules in water, ωB97M-V's barriers are 13 kJ/mol (17%) off on average, which is over a hundredfold in rate. It orders 49 of 53 clearly different pairs of molecules' rates rightly, but its differences are about as far off as the measured ones are large. Against 19 etch rates of Si, Ge and their compounds, each taken as one site's barrier, it's 27 kJ/mol (30%) off, and orders only 16 of 21 clear pairs rightly, so it doesn't predict selectivities. Its 22 activation energies are 30 kJ/mol (51%) too low on average. No molecule tested an oxidation, fluoride's attack on Si, or any bond of Si or Ge but Si–O, and nothing tested HfO₂, ZrO₂, a low-k film or any III–V compound but AlN. For metals, ωB97M-V's barriers are 15 kJ/mol (29%) too low on average for eight exchanges on dissolved Al and Ga. Against nine etch rates of metals' oxides they are 44 (54%) too low, and order only 8 of 14 clear pairs rightly. In our own tests, three new searches in place of the one, with an earlier and less thorough way of following them up, moved 102 barriers by 4 kJ/mol (6%) on average, 13 of them by over 10, and by at most 26. Converging and vibrating the structures again in a triple-zeta basis on every atom moved 21 smaller cases' barriers by 1.2 kJ/mol (1.4%) on average, and by at most 4. The forces leave out the grid's response. Adding it, on a finer grid, moved 34 structures' free energies by 0.3 kJ/mol on average (0.4% of a typical barrier), and by at most 3.", "separate_reactants": {"about": "The zero of every level is the cluster alone at 1 mol/L, and the etchant together with its waters at 1 mol/L, each in the continuum. Its metal has taken up no more water there, so the other levels include any that it then binds.", "cluster": {"centre": "Ti6", "centre's_charge": 1.73, "centre's_neighbours": [{"atoms": "Ti6–O5", "group": "O(Si), which leaves", "length_ang": 1.76, "bond_order": 1.07, "charge": -0.83, "hydrogen_bonds_accepted": 0}, {"atoms": "Ti6–F7", "group": "F", "length_ang": 1.775, "bond_order": 0.85, "charge": -0.47, "hydrogen_bonds_accepted": 0, "angle_from_the_leaving_atom": 109}, {"atoms": "Ti6–F8", "group": "F", "length_ang": 1.775, "bond_order": 0.85, "charge": -0.47, "hydrogen_bonds_accepted": 0, "angle_from_the_leaving_atom": 109}, {"atoms": "Ti6–F9", "group": "F", "length_ang": 1.776, "bond_order": 0.85, "charge": -0.47, "hydrogen_bonds_accepted": 0, "angle_from_the_leaving_atom": 109}], "highest_filled_eV": -11.649, "lowest_empty_eV": -0.108}, "etchant_with_its_waters": {"molecules": "H₂O₂ + 3 H₂O", "highest_filled_eV": -10.452}}, "mechanism": "binding first: the metal takes a new group, beside its waters or in place of one, and the bond breaks afterwards", "lowest_path_found": [{"point": "the reactants' complex", "molecules": "SiTiH₇O₆F₃ + H₂O₂ + H₂O", "free_energy_at_25_C_kJ_per_mol": {"ωB97M-V": -35.7, "PBE0-D3(BJ)": -27.2, "r²SCAN-D4": -40.3, "LC-ωPBE-D3(BJ)": -25.8, "ωB97M-V in C-PCM": -47.3}, "energy_without_thermal_terms_by_ωB97M-V_kJ_per_mol": -108.8, "centre": "Ti6", "centre's_charge": 1.62, "centre's_neighbours": [{"atoms": "Ti6–O5", "group": "O(Si), which leaves", "length_ang": 1.848, "bond_order": 0.83, "charge": -0.9, "hydrogen_bonds_accepted": 0}, {"atoms": "Ti6–F7", "group": "F", "length_ang": 1.815, "bond_order": 0.79, "charge": -0.51, "hydrogen_bonds_accepted": 0, "angle_from_the_leaving_atom": 98}, {"atoms": "Ti6–F8", "group": "F", "length_ang": 1.854, "bond_order": 0.68, "charge": -0.56, "hydrogen_bonds_accepted": 0, "angle_from_the_leaving_atom": 163}, {"atoms": "Ti6–F9", "group": "F", "length_ang": 1.815, "bond_order": 0.79, "charge": -0.5, "hydrogen_bonds_accepted": 0, "angle_from_the_leaving_atom": 97}, {"atoms": "Ti6–O12", "group": "OH₂", "length_ang": 2.134, "bond_order": 0.34, "charge": -0.71, "hydrogen_bonds_accepted": 0, "angle_from_the_leaving_atom": 86}, {"atoms": "Ti6–O14", "group": "OH₂", "length_ang": 2.166, "bond_order": 0.31, "charge": -0.72, "hydrogen_bonds_accepted": 0, "angle_from_the_leaving_atom": 85}]}, {"point": "saddle 1", "what": "Between the two ends of its descents, Ti6–O11 forms.", "unstable_mode_per_cm": "60i", "that_mode_mostly_changes": ["Ti6–O11"], "free_energy_at_25_C_kJ_per_mol": {"ωB97M-V": -5.6, "PBE0-D3(BJ)": -2.4, "r²SCAN-D4": -12.2, "LC-ωPBE-D3(BJ)": 2.3, "ωB97M-V in C-PCM": -14.3}, "energy_without_thermal_terms_by_ωB97M-V_kJ_per_mol": -77.6, "centre": "Ti6", "centre's_charge": 1.65, "centre's_neighbours": [{"atoms": "Ti6–O5", "group": "O(Si), which leaves", "length_ang": 1.789, "bond_order": 1.0, "charge": -0.86, "hydrogen_bonds_accepted": 0}, {"atoms": "Ti6–F7", "group": "F", "length_ang": 1.816, "bond_order": 0.78, "charge": -0.51, "hydrogen_bonds_accepted": 0, "angle_from_the_leaving_atom": 97}, {"atoms": "Ti6–F8", "group": "F", "length_ang": 1.788, "bond_order": 0.84, "charge": -0.47, "hydrogen_bonds_accepted": 0, "angle_from_the_leaving_atom": 112}, {"atoms": "Ti6–F9", "group": "F", "length_ang": 1.838, "bond_order": 0.69, "charge": -0.53, "hydrogen_bonds_accepted": 1, "angle_from_the_leaving_atom": 133}, {"atoms": "Ti6–O11", "group": "OH(O)", "length_ang": 3.189, "bond_order": 0.04, "charge": -0.41, "hydrogen_bonds_accepted": 1, "angle_from_the_leaving_atom": 71}, {"atoms": "Ti6–O12", "group": "OH₂", "length_ang": 2.117, "bond_order": 0.35, "charge": -0.72, "hydrogen_bonds_accepted": 0, "angle_from_the_leaving_atom": 86}]}, {"point": "intermediate 1", "what": "an intermediate with the bond whole, and a new group other than water on the metal", "molecules": "SiTiH₇O₇F₃ + 2 H₂O", "free_energy_at_25_C_kJ_per_mol": {"ωB97M-V": -32.2, "PBE0-D3(BJ)": -23.5, "r²SCAN-D4": -40.3, "LC-ωPBE-D3(BJ)": -20.4, "ωB97M-V in C-PCM": -45.2}, "energy_without_thermal_terms_by_ωB97M-V_kJ_per_mol": -105.6, "centre": "Ti6", "centre's_charge": 1.61, "centre's_neighbours": [{"atoms": "Ti6–O5", "group": "O(Si), which leaves", "length_ang": 1.822, "bond_order": 0.92, "charge": -0.88, "hydrogen_bonds_accepted": 0}, {"atoms": "Ti6–F7", "group": "F", "length_ang": 1.8, "bond_order": 0.82, "charge": -0.48, "hydrogen_bonds_accepted": 0, "angle_from_the_leaving_atom": 101}, {"atoms": "Ti6–F8", "group": "F", "length_ang": 1.879, "bond_order": 0.61, "charge": -0.56, "hydrogen_bonds_accepted": 1, "angle_from_the_leaving_atom": 158}, {"atoms": "Ti6–F9", "group": "F", "length_ang": 1.811, "bond_order": 0.79, "charge": -0.5, "hydrogen_bonds_accepted": 0, "angle_from_the_leaving_atom": 98}, {"atoms": "Ti6–O11", "group": "OH(O)", "length_ang": 2.295, "bond_order": 0.24, "charge": -0.39, "hydrogen_bonds_accepted": 0, "angle_from_the_leaving_atom": 83}, {"atoms": "Ti6–O12", "group": "OH₂", "length_ang": 2.121, "bond_order": 0.35, "charge": -0.71, "hydrogen_bonds_accepted": 0, "angle_from_the_leaving_atom": 86}]}, {"point": "saddle 2", "what": "Between the two ends of its descents, H18 moves from O10 to O12.", "unstable_mode_per_cm": "524i", "that_mode_mostly_changes": ["O12–H18", "O10–H18"], "free_energy_at_25_C_kJ_per_mol": {"ωB97M-V": -7.2, "PBE0-D3(BJ)": -12.0, "r²SCAN-D4": -26.5, "LC-ωPBE-D3(BJ)": -3.9, "ωB97M-V in C-PCM": -12.5}, "energy_without_thermal_terms_by_ωB97M-V_kJ_per_mol": -69.5, "note": "By ωB97M-V, with the thermal terms, it lies under a neighbouring minimum, and so is no barrier from that side.", "centre": "Ti6", "centre's_charge": 1.65, "centre's_neighbours": [{"atoms": "Ti6–O5", "group": "O(Si), which leaves", "length_ang": 1.802, "bond_order": 0.95, "charge": -0.87, "hydrogen_bonds_accepted": 0}, {"atoms": "Ti6–F7", "group": "F", "length_ang": 1.81, "bond_order": 0.77, "charge": -0.51, "hydrogen_bonds_accepted": 0, "angle_from_the_leaving_atom": 117}, {"atoms": "Ti6–F8", "group": "F", "length_ang": 1.803, "bond_order": 0.79, "charge": -0.51, "hydrogen_bonds_accepted": 0, "angle_from_the_leaving_atom": 115}, {"atoms": "Ti6–F9", "group": "F", "length_ang": 1.829, "bond_order": 0.75, "charge": -0.53, "hydrogen_bonds_accepted": 0, "angle_from_the_leaving_atom": 99}, {"atoms": "Ti6–O10", "group": "OH(O)", "length_ang": 2.071, "bond_order": 0.41, "charge": -0.43, "hydrogen_bonds_accepted": 0, "angle_from_the_leaving_atom": 92}], "other_changing_bonds": [{"atoms": "O10–H18", "length_ang": 1.206, "bond_order": 0.42}, {"atoms": "O12–H18", "length_ang": 1.211, "bond_order": 0.41}]}, {"point": "intermediate 2", "what": "an intermediate with the bond whole, and a new group other than water on the metal", "molecules": "SiTiH₄O₆F₃⁻ + H₃O⁺ + 2 H₂O", "free_energy_at_25_C_kJ_per_mol": {"ωB97M-V": -1.9, "PBE0-D3(BJ)": -6.5, "r²SCAN-D4": -22.4, "LC-ωPBE-D3(BJ)": 3.9, "ωB97M-V in C-PCM": -0.3}, "energy_without_thermal_terms_by_ωB97M-V_kJ_per_mol": -73.1, "centre": "Ti6", "centre's_charge": 1.64, "centre's_neighbours": [{"atoms": "Ti6–O5", "group": "O(Si), which leaves", "length_ang": 1.809, "bond_order": 0.94, "charge": -0.88, "hydrogen_bonds_accepted": 0}, {"atoms": "Ti6–F7", "group": "F", "length_ang": 1.835, "bond_order": 0.7, "charge": -0.53, "hydrogen_bonds_accepted": 1, "angle_from_the_leaving_atom": 115}, {"atoms": "Ti6–F8", "group": "F", "length_ang": 1.811, "bond_order": 0.78, "charge": -0.51, "hydrogen_bonds_accepted": 0, "angle_from_the_leaving_atom": 113}, {"atoms": "Ti6–F9", "group": "F", "length_ang": 1.848, "bond_order": 0.71, "charge": -0.55, "hydrogen_bonds_accepted": 0, "angle_from_the_leaving_atom": 99}, {"atoms": "Ti6–O10", "group": "O(O)", "length_ang": 1.999, "bond_order": 0.54, "charge": -0.47, "hydrogen_bonds_accepted": 1, "angle_from_the_leaving_atom": 94}]}, {"point": "saddle 3", "what": "Between the two ends of its descents, H20 moves from O12 to O5.", "unstable_mode_per_cm": "572i", "that_mode_mostly_changes": ["O5–H20", "O12–H20"], "free_energy_at_25_C_kJ_per_mol": {"ωB97M-V": -14.7, "PBE0-D3(BJ)": -18.1, "r²SCAN-D4": -39.7, "LC-ωPBE-D3(BJ)": -10.0, "ωB97M-V in C-PCM": -22.8}, "energy_without_thermal_terms_by_ωB97M-V_kJ_per_mol": -72.9, "note": "By ωB97M-V, with the thermal terms, it lies under a neighbouring minimum, and so is no barrier from that side.", "centre": "Ti6", "centre's_charge": 1.62, "centre's_neighbours": [{"atoms": "Ti6–O5", "group": "OH(Si), which leaves", "length_ang": 2.071, "bond_order": 0.4, "charge": -0.93, "hydrogen_bonds_accepted": 0}, {"atoms": "Ti6–F7", "group": "F", "length_ang": 1.857, "bond_order": 0.65, "charge": -0.55, "hydrogen_bonds_accepted": 1, "angle_from_the_leaving_atom": 83}, {"atoms": "Ti6–F8", "group": "F", "length_ang": 1.826, "bond_order": 0.76, "charge": -0.52, "hydrogen_bonds_accepted": 0, "angle_from_the_leaving_atom": 173}, {"atoms": "Ti6–F9", "group": "F", "length_ang": 1.811, "bond_order": 0.78, "charge": -0.51, "hydrogen_bonds_accepted": 0, "angle_from_the_leaving_atom": 87}, {"atoms": "Ti6–O10", "group": "O(O)", "length_ang": 1.867, "bond_order": 0.81, "charge": -0.42, "hydrogen_bonds_accepted": 0, "angle_from_the_leaving_atom": 90}, {"atoms": "Ti6–O11", "group": "OH(O)", "length_ang": 2.11, "bond_order": 0.33, "charge": -0.38, "hydrogen_bonds_accepted": 0, "angle_from_the_leaving_atom": 93}], "other_changing_bonds": [{"atoms": "O5–H20", "length_ang": 1.205, "bond_order": 0.41}, {"atoms": "O12–H20", "length_ang": 1.209, "bond_order": 0.41}]}, {"point": "intermediate 3", "what": "an intermediate with the bond whole, and a new group other than water on the metal", "molecules": "SiTiH₇O₇F₃ + 2 H₂O", "free_energy_at_25_C_kJ_per_mol": {"ωB97M-V": -30.5, "PBE0-D3(BJ)": -18.8, "r²SCAN-D4": -47.0, "LC-ωPBE-D3(BJ)": -18.2, "ωB97M-V in C-PCM": -41.1}, "energy_without_thermal_terms_by_ωB97M-V_kJ_per_mol": -101.3, "centre": "Ti6", "centre's_charge": 1.56, "centre's_neighbours": [{"atoms": "Ti6–O5", "group": "OH(Si), which leaves", "length_ang": 2.222, "bond_order": 0.26, "charge": -0.87, "hydrogen_bonds_accepted": 0}, {"atoms": "Ti6–F7", "group": "F", "length_ang": 1.835, "bond_order": 0.72, "charge": -0.54, "hydrogen_bonds_accepted": 0, "angle_from_the_leaving_atom": 81}, {"atoms": "Ti6–F8", "group": "F", "length_ang": 1.848, "bond_order": 0.7, "charge": -0.54, "hydrogen_bonds_accepted": 0, "angle_from_the_leaving_atom": 154}, {"atoms": "Ti6–F9", "group": "F", "length_ang": 1.866, "bond_order": 0.64, "charge": -0.56, "hydrogen_bonds_accepted": 1, "angle_from_the_leaving_atom": 81}, {"atoms": "Ti6–O10", "group": "O(O)", "length_ang": 1.885, "bond_order": 0.8, "charge": -0.4, "hydrogen_bonds_accepted": 0, "angle_from_the_leaving_atom": 122}, {"atoms": "Ti6–O11", "group": "OH(O)", "length_ang": 2.076, "bond_order": 0.4, "charge": -0.36, "hydrogen_bonds_accepted": 0, "angle_from_the_leaving_atom": 80}, {"atoms": "Ti6–O14", "group": "OH₂", "length_ang": 2.215, "bond_order": 0.29, "charge": -0.71, "hydrogen_bonds_accepted": 0, "angle_from_the_leaving_atom": 76}]}, {"point": "saddle 4", "what": "Between the two ends of its descents, Ti6–O11 goes from 2.07 to 1.93 Å and H19 moves from O11 to O13.", "unstable_mode_per_cm": "404i", "that_mode_mostly_changes": ["O13–H19", "O11–H19"], "free_energy_at_25_C_kJ_per_mol": {"ωB97M-V": -18.2, "PBE0-D3(BJ)": -20.6, "r²SCAN-D4": -42.1, "LC-ωPBE-D3(BJ)": -13.4, "ωB97M-V in C-PCM": -28.2}, "energy_without_thermal_terms_by_ωB97M-V_kJ_per_mol": -76.9, "note": "By ωB97M-V, with the thermal terms, it lies under a neighbouring minimum, and so is no barrier from that side.", "centre": "Ti6", "centre's_charge": 1.61, "centre's_neighbours": [{"atoms": "Ti6–O5", "group": "OH(Si), which leaves", "length_ang": 2.176, "bond_order": 0.29, "charge": -0.88, "hydrogen_bonds_accepted": 0}, {"atoms": "Ti6–F7", "group": "F", "length_ang": 1.862, "bond_order": 0.63, "charge": -0.56, "hydrogen_bonds_accepted": 1, "angle_from_the_leaving_atom": 81}, {"atoms": "Ti6–F8", "group": "F", "length_ang": 1.812, "bond_order": 0.79, "charge": -0.51, "hydrogen_bonds_accepted": 0, "angle_from_the_leaving_atom": 171}, {"atoms": "Ti6–F9", "group": "F", "length_ang": 1.821, "bond_order": 0.75, "charge": -0.53, "hydrogen_bonds_accepted": 0, "angle_from_the_leaving_atom": 84}, {"atoms": "Ti6–O10", "group": "O(O)", "length_ang": 1.858, "bond_order": 0.82, "charge": -0.43, "hydrogen_bonds_accepted": 0, "angle_from_the_leaving_atom": 89}, {"atoms": "Ti6–O11", "group": "OH(O)", "length_ang": 2.011, "bond_order": 0.45, "charge": -0.41, "hydrogen_bonds_accepted": 0, "angle_from_the_leaving_atom": 90}], "other_changing_bonds": [{"atoms": "O11–H19", "length_ang": 1.179, "bond_order": 0.45}, {"atoms": "O13–H19", "length_ang": 1.239, "bond_order": 0.39}]}, {"point": "intermediate 4", "what": "an intermediate with the bond whole, and a new group other than water on the metal", "molecules": "SiTiH₆O₇F₃⁻ + H₃O⁺ + H₂O", "free_energy_at_25_C_kJ_per_mol": {"ωB97M-V": -17.0, "PBE0-D3(BJ)": -9.2, "r²SCAN-D4": -36.7, "LC-ωPBE-D3(BJ)": -5.7, "ωB97M-V in C-PCM": -14.3}, "energy_without_thermal_terms_by_ωB97M-V_kJ_per_mol": -90.1, "centre": "Ti6", "centre's_charge": 1.52, "centre's_neighbours": [{"atoms": "Ti6–O5", "group": "OH(Si), which leaves", "length_ang": 2.434, "bond_order": 0.16, "charge": -0.86, "hydrogen_bonds_accepted": 0}, {"atoms": "Ti6–F7", "group": "F", "length_ang": 1.879, "bond_order": 0.6, "charge": -0.56, "hydrogen_bonds_accepted": 1, "angle_from_the_leaving_atom": 76}, {"atoms": "Ti6–F8", "group": "F", "length_ang": 1.962, "bond_order": 0.46, "charge": -0.58, "hydrogen_bonds_accepted": 1, "angle_from_the_leaving_atom": 80}, {"atoms": "Ti6–F9", "group": "F", "length_ang": 1.882, "bond_order": 0.6, "charge": -0.56, "hydrogen_bonds_accepted": 1, "angle_from_the_leaving_atom": 80}, {"atoms": "Ti6–O10", "group": "O(O)", "length_ang": 1.862, "bond_order": 0.85, "charge": -0.43, "hydrogen_bonds_accepted": 0, "angle_from_the_leaving_atom": 151}, {"atoms": "Ti6–O11", "group": "O(O)", "length_ang": 1.85, "bond_order": 0.88, "charge": -0.41, "hydrogen_bonds_accepted": 0, "angle_from_the_leaving_atom": 164}, {"atoms": "Ti6–O14", "group": "OH₂", "length_ang": 2.184, "bond_order": 0.29, "charge": -0.7, "hydrogen_bonds_accepted": 0, "angle_from_the_leaving_atom": 72}]}, {"point": "saddle 5", "what": "Between the two ends of its descents, Ti6–O5 breaks.", "unstable_mode_per_cm": "53i", "that_mode_mostly_changes": ["O5–Ti6"], "free_energy_at_25_C_kJ_per_mol": {"ωB97M-V": -10.8, "PBE0-D3(BJ)": -5.6, "r²SCAN-D4": -31.3, "LC-ωPBE-D3(BJ)": -0.4, "ωB97M-V in C-PCM": -8.5}, "energy_without_thermal_terms_by_ωB97M-V_kJ_per_mol": -86.6, "centre": "Ti6", "centre's_charge": 1.53, "centre's_neighbours": [{"atoms": "Ti6–O5", "group": "OH(Si), which leaves", "length_ang": 2.76, "bond_order": 0.08, "charge": -0.88, "hydrogen_bonds_accepted": 0}, {"atoms": "Ti6–F7", "group": "F", "length_ang": 1.865, "bond_order": 0.63, "charge": -0.55, "hydrogen_bonds_accepted": 1, "angle_from_the_leaving_atom": 73}, {"atoms": "Ti6–F8", "group": "F", "length_ang": 1.95, "bond_order": 0.47, "charge": -0.58, "hydrogen_bonds_accepted": 1, "angle_from_the_leaving_atom": 81}, {"atoms": "Ti6–F9", "group": "F", "length_ang": 1.873, "bond_order": 0.61, "charge": -0.56, "hydrogen_bonds_accepted": 1, "angle_from_the_leaving_atom": 76}, {"atoms": "Ti6–O10", "group": "O(O)", "length_ang": 1.857, "bond_order": 0.85, "charge": -0.43, "hydrogen_bonds_accepted": 0, "angle_from_the_leaving_atom": 147}, {"atoms": "Ti6–O11", "group": "O(O)", "length_ang": 1.843, "bond_order": 0.89, "charge": -0.41, "hydrogen_bonds_accepted": 0, "angle_from_the_leaving_atom": 167}, {"atoms": "Ti6–O14", "group": "OH₂", "length_ang": 2.183, "bond_order": 0.29, "charge": -0.7, "hydrogen_bonds_accepted": 0, "angle_from_the_leaving_atom": 66}]}, {"point": "the products' complex", "molecules": "TiH₅O₄F₃ + SiH₄O₄ + H₂O", "free_energy_at_25_C_kJ_per_mol": {"ωB97M-V": -33.6, "PBE0-D3(BJ)": -22.7, "r²SCAN-D4": -49.0, "LC-ωPBE-D3(BJ)": -20.9, "ωB97M-V in C-PCM": -44.5}, "energy_without_thermal_terms_by_ωB97M-V_kJ_per_mol": -101.7, "centre": "Ti6", "centre's_charge": 1.57, "centre's_neighbours": [{"atoms": "Ti6–O5", "group": "OH(Si), which leaves", "length_ang": 4.226, "bond_order": 0, "charge": -0.88, "hydrogen_bonds_accepted": 1}, {"atoms": "Ti6–F7", "group": "F", "length_ang": 1.873, "bond_order": 0.62, "charge": -0.55, "hydrogen_bonds_accepted": 1}, {"atoms": "Ti6–F8", "group": "F", "length_ang": 1.849, "bond_order": 0.7, "charge": -0.55, "hydrogen_bonds_accepted": 0}, {"atoms": "Ti6–F9", "group": "F", "length_ang": 1.836, "bond_order": 0.72, "charge": -0.54, "hydrogen_bonds_accepted": 0}, {"atoms": "Ti6–O10", "group": "OH(O)", "length_ang": 2.078, "bond_order": 0.4, "charge": -0.37, "hydrogen_bonds_accepted": 0}, {"atoms": "Ti6–O11", "group": "O(O)", "length_ang": 1.88, "bond_order": 0.8, "charge": -0.4, "hydrogen_bonds_accepted": 0}, {"atoms": "Ti6–O13", "group": "OH₂", "length_ang": 2.224, "bond_order": 0.28, "charge": -0.7, "hydrogen_bonds_accepted": 0}, {"atoms": "Ti6–O14", "group": "OH₂", "length_ang": 2.179, "bond_order": 0.3, "charge": -0.71, "hydrogen_bonds_accepted": 0}]}], "barrier": {"at_25_C_kJ_per_mol": {"ωB97M-V": 33.8, "PBE0-D3(BJ)": 24.8, "r²SCAN-D4": 28.1, "LC-ωPBE-D3(BJ)": 29.7, "ωB97M-V in C-PCM": 47.0}, "range_over_the_methods_kJ_per_mol": 22.2, "that_range_as_percent_of_ωB97M-V's_barrier": 66, "by_ωB97M-V_it_runs": "from the reactants' complex to intermediate 2", "its_parts_by_ωB97M-V_kJ_per_mol": {"energy_in_a_vacuum": 81.6, "the_continuum": -45.9, "zero_point_energy": -2.3, "thermal_enthalpy": -1.3, "minus_T_times_entropy": 1.8}, "the_same_rise_by_the_structures'_B3LYP-D4_kJ_per_mol": 12.8}, "rates": [{"celsius": 25, "barrier_by_ωB97M-V_kJ_per_mol": 33.8, "log10_of_the_rate_per_second_with_1_mol_per_L_of_etchant": {"ωB97M-V": 6.9, "PBE0-D3(BJ)": 8.5, "r²SCAN-D4": 7.9, "LC-ωPBE-D3(BJ)": 7.6, "ωB97M-V in C-PCM": 4.6}}, {"celsius": 80, "barrier_by_ωB97M-V_kJ_per_mol": 34.4, "log10_of_the_rate_per_second_with_1_mol_per_L_of_etchant": {"ωB97M-V": 7.8, "PBE0-D3(BJ)": 9.1, "r²SCAN-D4": 8.6, "LC-ωPBE-D3(BJ)": 8.4, "ωB97M-V in C-PCM": 5.8}}], "another_path": {"mechanism": "binding first: the metal takes a new group, beside its waters or in place of one, and the bond breaks afterwards", "points": ["the reactants' complex", "saddle 1", "intermediate 1", "saddle 2", "intermediate 2", "saddle 3", "intermediate 3", {"point": "saddle 6", "what": "Between the two ends of its descents, Ti6–O5 breaks.", "unstable_mode_per_cm": "33i", "that_mode_mostly_changes": ["O5–Ti6"], "free_energy_at_25_C_kJ_per_mol": {"ωB97M-V": -10.5, "PBE0-D3(BJ)": -7.1, "r²SCAN-D4": -29.8, "LC-ωPBE-D3(BJ)": -3.4, "ωB97M-V in C-PCM": -16.5}, "energy_without_thermal_terms_by_ωB97M-V_kJ_per_mol": -71.8, "centre": "Ti6", "centre's_charge": 1.61, "centre's_neighbours": [{"atoms": "Ti6–O5", "group": "OH(Si), which leaves", "length_ang": 3.484, "bond_order": 0, "charge": -0.91, "hydrogen_bonds_accepted": 0}, {"atoms": "Ti6–F7", "group": "F", "length_ang": 1.87, "bond_order": 0.61, "charge": -0.54, "hydrogen_bonds_accepted": 2, "angle_from_the_leaving_atom": 68}, {"atoms": "Ti6–F8", "group": "F", "length_ang": 1.824, "bond_order": 0.76, "charge": -0.52, "hydrogen_bonds_accepted": 0, "angle_from_the_leaving_atom": 70}, {"atoms": "Ti6–F9", "group": "F", "length_ang": 1.821, "bond_order": 0.75, "charge": -0.53, "hydrogen_bonds_accepted": 0, "angle_from_the_leaving_atom": 85}, {"atoms": "Ti6–O10", "group": "OH(O)", "length_ang": 2.037, "bond_order": 0.42, "charge": -0.37, "hydrogen_bonds_accepted": 0, "angle_from_the_leaving_atom": 154}, {"atoms": "Ti6–O11", "group": "O(O)", "length_ang": 1.849, "bond_order": 0.87, "charge": -0.38, "hydrogen_bonds_accepted": 0, "angle_from_the_leaving_atom": 160}, {"atoms": "Ti6–O14", "group": "OH₂", "length_ang": 2.149, "bond_order": 0.33, "charge": -0.71, "hydrogen_bonds_accepted": 0, "angle_from_the_leaving_atom": 70}]}, "the products' complex"], "barrier_at_25_C_kJ_per_mol": {"ωB97M-V": 33.8, "PBE0-D3(BJ)": 24.8, "r²SCAN-D4": 28.1, "LC-ωPBE-D3(BJ)": 29.7, "ωB97M-V in C-PCM": 47.0}}, "net_reaction": {"about": "That bond's reaction with the neutral reagent, between separate molecules in the continuum with no explicit water, each at 1 mol/L but for water, which is pure. Against eight measured equilibria, ωB97M-V's net reactions are 28 kJ/mol (109%) too favourable for the four in which HF replaces a borate's OH, and 6 (47%) off on average for the rest.", "smiles": "OO + O[Si](O)(O)[O][Ti]([F])([F])[F] >> O[O][Ti]([F])([F])[F] + O[Si](O)(O)O", "free_energy_at_25_C_kJ_per_mol": {"ωB97M-V": 0.0, "PBE0-D3(BJ)": 2.3, "r²SCAN-D4": -10.5, "LC-ωPBE-D3(BJ)": 5.4, "CCSD(T)": -3.2, "ωB97M-V in C-PCM": 1.3}, "energy_without_thermal_terms_by_ωB97M-V_kJ_per_mol": 3.7}, "other_saddles_or_held_points": {"about": "These are the structures' own B3LYP-D4 energies, with no thermal terms, above the reactants' complex. None is on the paths above.", "list": [{"between": ["the reactants' complex", "an intermediate with the bond whole, and a new group other than water on the metal"], "is_a_saddle": true, "energy_kJ_per_mol": 52.5, "changing_bonds_ang": ["Ti–O 3.04"]}, {"between": ["the products' complex", "an intermediate with the bond whole, and a new group other than water on the metal"], "is_a_saddle": true, "energy_kJ_per_mol": 58.5, "changing_bonds_ang": ["O–Ti 3.09"]}, {"between": ["intermediate 1", "an intermediate with the bond whole, and a new group other than water on the metal"], "is_a_saddle": true, "energy_kJ_per_mol": 67.8, "changing_bonds_ang": ["O–H 2.10"]}]}, "starts_in_the_search": 7902, "series": ["MF₃–OSi(OH)₃, in which what changes is the element M", "TiF₃–OSi(OH)₃ with each etchant"], "structures_ang": {"the separate cluster": ["O -1.096 0.666 -1.895", "Si -1.030 0.246 -0.325", "O -1.515 1.604 0.430", "O -1.903 -1.079 0.053", "O 0.498 -0.165 0.115", "Ti 2.173 -0.398 0.604", "F 3.035 -1.294 -0.663", "F 2.939 1.186 0.841", "F 2.221 -1.313 2.125", "H -0.870 0.013 -2.575", "H -1.592 1.612 1.396", "H -2.860 -1.077 -0.107"], "the reactants' complex": ["O 0.767 -0.550 2.307", "Si 0.062 0.831 1.777", "O -1.559 0.525 1.729", "O 0.417 2.009 2.850", "O 0.640 1.140 0.309", "Ti 0.805 1.525 -1.491", "F -0.032 3.136 -1.471", "F 0.771 1.393 -3.340", "F 2.494 2.185 -1.425", "O -1.566 -1.807 -0.633", "O -2.362 -1.826 0.566", "O 1.581 -0.454 -1.677", "O 0.945 -2.266 0.181", "O -1.157 0.628 -1.674", "H 0.542 -0.902 3.183", "H -2.174 1.243 1.512", "H 0.129 2.920 2.686", "H -0.668 -2.116 -0.327", "H -2.135 -0.962 0.996", "H 1.510 -0.872 -2.549", "H 1.390 -1.155 -0.993", "H 1.408 -3.113 0.270", "H 0.995 -1.812 1.055", "H -1.324 -0.264 -1.258", "H -1.481 0.565 -2.586"], "saddle 1": ["O 3.212 -2.079 0.908", "Si 1.818 -1.459 0.326", "O 0.590 -2.448 0.733", "O 2.086 -1.331 -1.279", "O 1.499 0.033 0.937", "Ti 1.052 1.765 0.938", "F 2.484 2.347 -0.015", "F 1.492 2.566 2.475", "F -0.061 2.773 -0.121", "O 0.020 1.673 -2.615", "O 0.128 0.477 -1.829", "O -0.751 1.147 1.861", "O -1.753 -1.115 0.961", "O -2.403 -0.431 -1.593", "H 3.213 -2.462 1.798", "H -0.307 -2.038 0.834", "H 1.495 -0.691 -1.735", "H -0.044 2.352 -1.910", "H -2.657 -1.128 -2.220", "H -1.465 1.798 1.951", "H -1.172 0.289 1.547", "H -2.485 -1.507 1.461", "H -2.099 -0.930 0.052", "H -0.809 0.143 -1.783", "H -3.084 0.256 -1.683"], "intermediate 1": ["O -0.625 1.893 1.880", "Si 0.855 1.234 1.578", "O 1.074 -0.186 2.351", "O 1.971 2.294 2.119", "O 0.897 1.031 -0.033", "Ti 1.008 0.566 -1.791", "F 0.899 2.178 -2.584", "F 0.742 -0.462 -3.341", "F 2.808 0.395 -1.893", "O 0.827 -2.635 -1.867", "O 1.032 -1.562 -0.933", "O -1.103 0.375 -1.740", "O -2.378 0.190 0.572", "O -0.665 -1.888 1.018", "H -0.853 2.122 2.795", "H 0.513 -0.930 2.033", "H 2.904 2.032 2.147", "H 0.671 -2.127 -2.695", "H -0.979 -2.776 1.247", "H -1.521 -0.213 -2.388", "H -3.339 0.307 0.609", "H -1.625 0.309 -0.888", "H -1.980 0.898 1.127", "H -1.460 -1.316 0.905", "H 0.325 -1.729 -0.229"], "saddle 2": ["O 1.721 0.386 0.624", "Si 0.838 1.623 0.035", "O 0.502 1.449 -1.564", "O 1.696 2.969 0.362", "O -0.616 1.655 0.772", "Ti -2.002 0.883 1.626", "F -3.106 -0.137 0.619", "F -1.875 0.899 3.425", "F -3.172 2.288 1.593", "O -1.026 -0.942 1.703", "O 0.184 -1.006 2.473", "O -0.604 -2.130 -0.358", "O -1.429 -0.461 -2.236", "O 2.078 -1.873 -0.771", "H 1.915 -0.409 0.058", "H 1.211 1.549 -2.218", "H 1.300 3.839 0.198", "H -0.819 -1.549 0.682", "H 0.829 -0.502 1.916", "H 0.377 -2.141 -0.498", "H -0.960 -1.546 -1.097", "H -0.770 0.259 -2.120", "H -1.297 -0.785 -3.140", "H 2.329 -1.811 -1.707", "H 2.698 -2.507 -0.376"], "intermediate 2": ["O 1.773 0.331 0.610", "Si 0.916 1.583 0.012", "O 0.549 1.388 -1.578", "O 1.820 2.909 0.298", "O -0.523 1.672 0.771", "Ti -1.942 0.845 1.528", "F -3.007 -0.103 0.374", "F -1.920 0.911 3.338", "F -3.149 2.242 1.443", "O -1.046 -0.939 1.617", "O 0.121 -0.975 2.462", "O -0.510 -2.153 -0.525", "O -1.524 -0.419 -2.103", "O 2.114 -1.917 -0.834", "H 1.972 -0.457 0.042", "H 1.249 1.441 -2.247", "H 1.447 3.787 0.125", "H -0.720 -1.693 0.391", "H 0.808 -0.538 1.903", "H 0.486 -2.134 -0.651", "H -0.908 -1.510 -1.231", "H -0.847 0.292 -2.036", "H -2.248 -0.127 -1.519", "H 2.411 -1.840 -1.756", "H 2.676 -2.599 -0.432"], "saddle 3": ["O 2.126 -0.431 0.525", "Si 1.432 -1.133 -0.794", "O 2.337 -0.990 -2.142", "O 1.284 -2.747 -0.604", "O -0.018 -0.389 -0.933", "Ti -0.613 1.374 -1.843", "F 1.198 1.541 -2.213", "F -0.955 2.900 -2.786", "F -1.663 0.361 -2.917", "O -1.709 1.760 -0.381", "O -0.483 2.458 -0.038", "O -1.890 -1.471 0.141", "O 0.456 1.142 1.956", "O -1.721 -0.453 2.520", "H 3.007 -0.710 0.820", "H 2.324 -0.103 -2.540", "H 0.942 -3.101 0.231", "H -1.891 -1.106 1.091", "H -0.102 1.941 0.768", "H -0.965 -0.931 -0.421", "H -2.722 -1.187 -0.274", "H -0.918 0.115 2.432", "H 0.878 1.690 2.636", "H 1.168 0.576 1.564", "H -1.503 -1.107 3.202"], "intermediate 3": ["O 0.010 2.043 2.153", "Si 1.082 1.433 1.094", "O 1.543 2.507 -0.058", "O 2.304 0.898 2.022", "O 0.442 0.216 0.181", "Ti -1.367 0.296 -1.108", "F -0.520 -1.139 -1.877", "F -2.328 0.834 -2.592", "F -1.660 1.826 -0.080", "O -2.961 -0.608 -0.663", "O -2.113 -0.816 0.479", "O 1.327 -2.234 0.551", "O -1.258 -3.205 0.574", "O 0.107 1.549 -2.185", "H 1.932 -2.518 -0.154", "H 1.736 3.429 0.174", "H 3.142 0.632 1.614", "H -0.865 2.227 1.767", "H -1.817 -1.814 0.460", "H 0.786 -0.720 0.318", "H 1.829 -2.335 1.377", "H -0.316 2.191 -2.778", "H -1.448 -3.732 -0.219", "H -0.289 -3.024 0.544", "H 0.703 2.064 -1.594"], "saddle 4": ["O -0.042 -2.568 -1.717", "Si 0.577 -1.929 -0.355", "O -0.482 -2.009 0.900", "O 1.956 -2.749 -0.105", "O 0.878 -0.315 -0.513", "Ti 2.244 1.029 0.519", "F 2.680 -0.563 1.382", "F 3.560 1.943 1.366", "F 2.912 1.325 -1.149", "O 0.886 2.294 0.574", "O 0.780 1.524 1.806", "O -0.654 1.006 -2.048", "O -1.362 0.405 1.749", "O -2.723 1.511 -0.306", "H -0.977 -2.432 -1.934", "H -0.816 -2.863 1.214", "H 2.566 -2.322 0.523", "H -1.460 1.200 -1.511", "H -0.262 0.974 1.762", "H 0.268 0.211 -1.161", "H -0.963 0.491 -2.810", "H -2.907 2.457 -0.180", "H -1.905 0.802 1.016", "H -1.170 -0.528 1.480", "H -3.584 1.108 -0.501"], "intermediate 4": ["O 1.900 -0.114 -1.859", "Si 2.071 0.272 -0.271", "O 3.045 1.573 -0.231", "O 2.638 -0.923 0.663", "O 0.530 0.560 0.252", "Ti -1.131 -0.815 1.382", "F -2.150 0.501 0.510", "F -0.977 -1.795 -0.311", "F 0.454 -1.660 1.946", "O -2.223 -1.163 2.850", "O -2.404 -2.101 1.768", "O -0.584 -0.749 -2.535", "O -1.950 1.324 -2.053", "O -0.565 0.803 2.735", "H 2.662 -0.153 -2.458", "H 3.416 1.866 0.616", "H 1.960 -1.377 1.215", "H -0.778 -1.257 -1.669", "H -2.170 1.116 -1.117", "H 0.031 1.276 -0.175", "H 0.381 -0.495 -2.458", "H 0.267 1.241 2.489", "H -1.144 0.125 -2.441", "H -2.798 1.379 -2.521", "H -0.482 0.569 3.674"], "saddle 5": ["O 1.904 -0.135 -1.820", "Si 2.116 0.354 -0.262", "O 3.185 1.578 -0.332", "O 2.638 -0.798 0.752", "O 0.608 0.757 0.255", "Ti -1.253 -0.918 1.417", "F -2.201 0.428 0.539", "F -1.073 -1.829 -0.298", "F 0.395 -1.672 1.892", "O -2.304 -1.283 2.902", "O -2.497 -2.218 1.815", "O -0.573 -0.738 -2.495", "O -1.915 1.348 -1.994", "O -0.637 0.734 2.705", "H 2.660 -0.276 -2.412", "H 3.586 1.914 0.484", "H 1.931 -1.276 1.243", "H -0.803 -1.263 -1.653", "H -2.167 1.117 -1.072", "H 0.088 1.399 -0.254", "H 0.397 -0.499 -2.383", "H 0.097 1.200 2.264", "H -1.119 0.143 -2.396", "H -2.748 1.444 -2.483", "H -0.315 0.489 3.588"], "the products' complex": ["O -0.652 4.089 -0.462", "Si -0.583 2.504 -0.099", "O -1.964 2.132 0.705", "O 0.782 2.198 0.723", "O -0.576 1.508 -1.409", "Ti 0.957 -2.049 0.281", "F 0.730 -0.416 1.172", "F 1.854 -2.909 1.651", "F 1.321 -3.290 -1.022", "O -1.075 -2.191 -0.127", "O -0.550 -2.906 1.008", "O -2.715 -0.523 0.851", "O 3.053 -1.350 0.021", "O 0.921 -0.743 -1.463", "H 0.126 4.536 -0.828", "H -2.234 2.653 1.477", "H 0.921 1.254 0.966", "H -2.874 -0.737 1.784", "H -2.452 0.428 0.840", "H -1.358 1.455 -1.981", "H -1.693 -1.456 0.277", "H 0.721 -1.221 -2.283", "H 3.739 -2.000 0.244", "H 3.263 -1.024 -0.870", "H 0.338 0.059 -1.457"], "saddle 6": ["O 1.562 1.720 -0.490", "Si 1.085 1.543 -2.056", "O 1.801 2.732 -2.907", "O -0.528 1.651 -2.260", "O 1.529 0.027 -2.469", "Ti -0.044 -1.972 -0.088", "F -0.951 -0.362 -0.378", "F -0.522 -2.521 -1.760", "F 1.487 -2.958 -0.138", "O -0.607 -2.463 1.806", "O -1.307 -3.071 0.695", "O -2.205 -0.919 2.888", "O -1.534 1.379 1.689", "O 1.257 -0.569 0.891", "H 1.404 2.554 -0.020", "H 1.572 2.863 -3.840", "H -1.041 0.987 -1.763", "H -2.050 -0.882 3.845", "H -1.299 0.928 0.854", "H 2.448 -0.255 -2.350", "H -1.310 -1.784 2.282", "H 2.139 -0.910 1.111", "H -2.010 -0.005 2.535", "H -2.268 1.970 1.461", "H 1.393 0.316 0.459"]}, "run_times": ["search by a learned potential (OrbMol-v2) plus a model of solvation (25 atoms): 530 s on 32 vCPUs (Intel Xeon).", "convergence of saddles, with the descents to their ends, by B3LYP-D4 in C-PCM water, in PySCF, 15 runs (25 atoms): 427 to 1,803 s each on 16 vCPUs (AMD EPYC, Intel Xeon).", "relaxation of the lowest candidates by B3LYP-D4 in C-PCM water, in PySCF, 14 runs (25 atoms): 45 to 748 s each on 16 vCPUs (AMD EPYC, Intel Xeon).", "search by a learned potential (OrbMol-v2) plus a model of solvation, 5 runs (12 to 25 atoms): 88 to 2,446 s each on 16 vCPUs (AMD EPYC).", "vibrations by B3LYP-D4 in C-PCM water, in PySCF, 18 runs (25 atoms): 474 to 960 s each on 32 vCPUs (AMD EPYC, Intel Xeon).", "def2-TZVPD single points in PySCF, in four functionals in SMD water, and in ωB97M-V also in C-PCM and a vacuum, 22 runs (25 atoms): 608 to 983 s each on 8 vCPUs (AMD EPYC, Intel Xeon).", "relaxation of the lowest candidates by B3LYP-D4 in C-PCM water, in PySCF (12 atoms): 824 s on 8 vCPUs (AMD EPYC).", "vibrations by B3LYP-D4 in C-PCM water, in PySCF (12 atoms): 211 s on 16 vCPUs (Intel Xeon).", "relaxation of the lowest candidates by B3LYP-D4 in C-PCM water, in PySCF, 4 runs (4 to 13 atoms): 19 to 130 s each on 4 vCPUs (AMD EPYC).", "vibrations by B3LYP-D4 in C-PCM water, in PySCF, 4 runs (4 to 13 atoms): 13 to 184 s each on 4 vCPUs (AMD EPYC, Intel Xeon).", "search by a learned potential (OrbMol-v2) plus a model of solvation, 3 runs (4 to 9 atoms): 33 to 208 s each on 4 vCPUs (AMD EPYC).", "def2-TZVPD single points in PySCF, in four functionals in SMD water, and in ωB97M-V also in C-PCM and a vacuum, 5 runs (4 to 13 atoms): 22 to 465 s each on 4 vCPUs (AMD EPYC, Intel Xeon)."]}